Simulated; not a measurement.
{"formula": "NaBePO4", "space_group": "P2_1/c", "property": "the electronic and static permittivities, Born charges and optical vibrations at Γ", "method": {"name": "the dielectric response, starting from the crystal as relaxed in r²SCAN+rVV10", "program": "our DFT code", "run_in": "r²SCAN+rVV10", "as_run": ["Our DFT code calculated the response to a field by perturbation theory in r²SCAN, and the vibrations at Γ from displacements in r²SCAN+rVV10, for the relaxed crystal."], "by_quantity": ["birefringence: r²SCAN, of the electrons alone, at long wavelengths; in size", "electronic permittivity: r²SCAN", "refractive index: r²SCAN, of the electrons alone, at long wavelengths"], "in_general": "Perturbation theory gives the electronic permittivity and, except in most magnets, the Born charges. Where it can't take the ground state's functional, another stands in. Harmonic vibrations give the ions' part. Against measurements, r²SCAN's electronic permittivity was typically 5% off (HSE06's 2%), at worst 31% high or 66% low, and the top frequency 3%. Across 120 crystals, r²SCAN's static permittivity was typically 4% off below 20, and 21% above. Our DFT code gives the electrons' response and force constants. A repeat uses VASP. Our own scripts take slopes where runs give only forces or Berry phases, impose symmetry and sum rules, find the modes, and apply Gonze and Lee's formulas."}, "notes": ["Our DFT code calculated the response to a field by perturbation theory in r²SCAN, and the vibrations at Γ from displacements in r²SCAN+rVV10, for the relaxed crystal."], "values": {"electronic_permittivity": "2.45 (in r²SCAN)", "static_permittivity": 6.2, "refractive_index": "1.564 (in r²SCAN)", "birefringence": "0.01 (in r²SCAN)", "lowest_optical_vibration_at_Γ_in_cm⁻¹": 69, "highest_vibration_at_Γ_without_the_longitudinal_shift_in_cm⁻¹": 1176, "highest_vibration_at_Γ_with_the_longitudinal_shift_in_cm⁻¹": 1190}, "structure": {"cell": {"a": 8.082, "b": 7.742, "c": 16.251, "beta": 119.78}, "sites": [["Na", "4e", 0.0032, 0.0043, 0.2496], ["Na", "4e", 0.2975, 0.0358, 0.0683], ["Na", "4e", 0.3561, 0.0325, 0.5891], ["Be", "4e", 0.0187, 0.1672, 0.4197], ["Be", "4e", 0.3187, 0.1664, 0.2402], ["Be", "4e", 0.3425, 0.6665, 0.4089], ["P", "4e", 0.0268, 0.7109, 0.9186], ["P", "4e", 0.3161, 0.7162, 0.7365], ["P", "4e", 0.3404, 0.2133, 0.9083], ["O", "4e", 0.0718, 0.2479, 0.5228], ["O", "4e", 0.1071, 0.5267, 0.9369], ["O", "4e", 0.1181, 0.2307, 0.6873], ["O", "4e", 0.1261, 0.2233, 0.8751], ["O", "4e", 0.1931, 0.6622, 0.448], ["O", "4e", 0.2093, 0.6593, 0.1525], ["O", "4e", 0.2459, 0.735, 0.8084], ["O", "4e", 0.2726, 0.5305, 0.6982], ["O", "4e", 0.387, 0.0303, 0.8897], ["O", "4e", 0.3925, 0.1585, 0.3526], ["O", "4e", 0.4545, 0.245, 0.5152], ["O", "4e", 0.4684, 0.249, 0.2124]], "relaxed_in": "r²SCAN+rVV10", "starting_structure": "a measured one from the Crystallography Open Database"}, "notes_on_the_results": {"notes": ["Electronic permittivity ε∞, with the ions held: 2.43 along b, and from 2.45 to 2.46 in the plane of a and c, with a mean of 2.45. Well below the gap and above the vibrations, the mean gives a refractive index of 1.564, and the birefringence is 0.010.", "Born charges in e, as means over directions, with their range over an element's sites: Na +1.10 to +1.14, Be +1.96 to +2.00, P +3.41 to +3.45, O −1.66 to −1.61.", "Static permittivity, with the ions free and the cell held: 6.12 along b, and from 6.09 to 6.40 in the plane of a and c, with a mean of 6.20. Of the 3.76 that the ions add to the mean, 0.25 comes from the vibration at 181 cm⁻¹ (kinetic energy 47% Na and 44% O). The lowest vibration that adds 0.1 or more is at 124 cm⁻¹ (52% O, 31% Na and 13% P), and adds 0.17. The polar vibrations' mean frequency, weighted by what each adds and taken over inverse squares, is 204 cm⁻¹. That leaves out those under 101 cm⁻¹, which together add only 0.09.", "Optical vibrations at Γ, without the longitudinal shift, run from 69 to 1176 cm⁻¹, and number 249. The lowest one's kinetic energy is 68% O and 18% P, and the highest one's 60% O and 38% P. With the field that a long polar wave brings, the highest frequency in any direction is 1190 cm⁻¹."]}, "run_times": {"this_calculation": ["Our DFT code, r²SCAN+rVV10 finite-difference Γ-point phonons with their ground state (84 atoms, 12 k-points): 45 min on 16 vCPUs (Intel Xeon).", "Our DFT code, r²SCAN DFPT permittivity and Born charges with their ground state (84 atoms, 12 k-points, further k-points of its own for the field's response): 78 s on 16 vCPUs (AMD EPYC).", "Together these used 12 vCPU-hours."]}}